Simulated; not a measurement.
{"formula": "Zn2Ni3O8", "space_group": "C2/m", "property": "band gap", "method": {"name": "HSE06, without phonons or spin–orbit coupling, but for the values that name the coupling", "program": "dft", "known_error": "In our tests on eight compounds of Cr, Fe, Co or Ni without moments, HSE06's gap was always wider than the measured one, by 0.5 to 2.3 eV, about as much as it lay above plain r²SCAN's."}, "notes": ["If this gap lies between the filled and the empty d levels of Ni, HSE06 may overstate it, since in pyrite it sets such levels over 1 eV farther apart than GW does (Zhang and Jiang, 2021, Front. Chem. 9, 747972).", "HSE06's band edges were sought on its k-mesh, at points where the ground state's bands lie at or near their edges, and where its own levels pointed to a narrower gap. So a place that symmetry doesn't fix is usually taken from those bands, and is only rough.", "Coordinates of k are in the reciprocal axes of the conventional cell."], "caution": "The crystal's structure or ground state is in some doubt; see the notes after the results.", "structure": {"cell": {"a": 9.675, "b": 5.577, "c": 4.802, "beta": 103.52}, "sites": [["Zn", "4i", 0.2908, 0, 0.8847], ["Ni", "2a", 0, 0, 0], ["Ni", "4h", 0, 0.2516, 0.5], ["O", "4i", 0.1011, 0, 0.3791], ["O", "4i", 0.392, 0, 0.5816], ["O", "8j", 0.1132, 0.2262, 0.8712]], "relaxed_in": "r²SCAN+U (U = 2.4 eV on Ni)", "starting_structure": "a calculated one from the Alexandria database"}, "values": {"band_gap_eV": 2.32, "gap_type": "indirect, but nearly direct", "valence_top_at": "near k = (0.18, 0, −0.25)", "conduction_bottom_at": "near k = (0.46, 0, −0.39)", "least_direct_gap_eV": 2.34, "least_direct_gap_at": "near k = (0.36, 0, −0.37)", "band_gap_with_spin_orbit_eV": 2.33}, "ground_state": {"method": "r²SCAN+U", "program": "dft", "energy_above_hull_meV_per_atom": 81, "band_gap_eV": 1.06, "magnetic_order": "none"}, "notes_on_the_results": {"notes": ["At their nearest, the two edges' k-points lie 0.23 Å⁻¹ apart.", "The gap with spin–orbit coupling is HSE06's, plus the 0.01 eV that the coupling adds to the gap in r²SCAN on this structure.", "The remaining notes are on the crystal's structure and ground state.", "Learned potentials relaxed some other structures of this formula and put them higher, and DFT didn't calculate them, so one may still be lower."]}, "run_times": {"this_property": ["HSE06 single point with band energies (13 atoms, 135 k-points, bands at 5 k-points): 27 s on 16 vCPUs (AMD EPYC).", "r²SCAN single point, 2 runs (13 atoms): 6 s (64 k-points) and 15 s (320 k-points) on 4 vCPUs (AMD EPYC).", "r²SCAN single point with band energies (13 atoms, 64 k-points, bands at 151 k-points): 8 s on 16 vCPUs (AMD EPYC).", "r²SCAN single point with band energies, 2 runs (13 atoms, 64 k-points): 7 s (bands at 23 k-points) and 8 s (bands at 15 k-points) on 4 vCPUs (AMD EPYC).", "r²SCAN+SOC single point with band energies (13 atoms, 64 k-points, with a search for the band edges over many further k-points): 9 s on 16 vCPUs (AMD EPYC).", "Together these used 14 vCPU-minutes.", "Of these, the runs added for a hybrid functional (methods run: HSE06) used 7.2 vCPU-minutes.", "Of these, the runs added for a study of the band edges with spin–orbit coupling (methods run: r²SCAN, r²SCAN+SOC) used 6.9 vCPU-minutes.", "A calculation may also rest on runs that weren't added for it."]}}